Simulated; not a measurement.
{"formula": "Zr2FeIr3Si4", "space_group": "P-4m2", "property": "electric field gradients and quadrupole couplings", "method": {"name": "r²SCAN", "program": "dft", "known_error": "These runs use the DFT code's usual PAW data, as the ground state did."}, "notes": ["The gradients are for atoms at rest. Vzz is the tensor's principal value of largest size. A coupling is the size of eQVzz/h, for the isotope's tabulated quadrupole moment Q (Stone, IAEA, INDC(NDS)-0833, 2021). A site's number counts its element's sites in the structure's order.", "Spin–orbit coupling is left out, which can move the gradients at and beside Ir. In our tests it moved some heavy elements' by next to nothing, and Bi's in Bi₂Se₃ by over half.", "The remaining notes are on the crystal's structure and ground state.", "r²SCAN puts the magnetic metals Cr, Fe and Co too low in energy beside many of their compounds, so one that has been made can seem unstable, most of all where that element is among its competing phases.", "r²SCAN can give a metal moments that are too large, or that the real one lacks, and can choose the wrong order."], "caution": "Some of these results are doubtful; see the notes after them.", "values": {"sites": {"Zr": {"Vzz_1e21_V_per_m2": 5.05, "asymmetry": 0.07, "isotope": "91Zr", "quadrupole_coupling_size_MHz": 21.5, "highest_NQR_line_MHz": 6.44}, "Fe": {"Vzz_1e21_V_per_m2": 5.02, "asymmetry": 0.16}, "Ir1": {"Vzz_1e21_V_per_m2": 4.12, "asymmetry": 0.45, "Vzz_axis": "along c", "isotope": "191Ir", "quadrupole_coupling_size_MHz": 81.3, "highest_NQR_line_MHz": 42.0}, "Ir2": {"Vzz_1e21_V_per_m2": 4.15, "asymmetry": 1.0, "isotope": "191Ir", "quadrupole_coupling_size_MHz": 81.9, "highest_NQR_line_MHz": 47.2}, "Si1": {"Vzz_1e21_V_per_m2": -0.6, "asymmetry": 0.11}, "Si2": {"Vzz_1e21_V_per_m2": -0.73, "asymmetry": 0.1}, "Si3": {"Vzz_1e21_V_per_m2": -1.45, "asymmetry": 0.69}}}, "structure": {"cell": {"a": 3.938, "c": 9.944}, "sites": [["Zr", "2g", 0, 0.5, 0.2369], ["Fe", "1a", 0, 0, 0], ["Ir", "1b", 0.5, 0.5, 0], ["Ir", "2g", 0, 0.5, 0.6337], ["Si", "1c", 0.5, 0.5, 0.5], ["Si", "1d", 0, 0, 0.5], ["Si", "2g", 0, 0.5, 0.8677]], "relaxed_in": "r²SCAN", "starting_structure": "a calculated one from the Alexandria database"}, "ground_state": {"method": "r²SCAN", "program": "dft", "energy_above_hull_meV_per_atom": 76, "magnetic_order": "antiferromagnetic"}, "notes_on_the_results": {"notes": ["At Ir2, a coarser mesh of k-points changes the gradient by 5%.", "By Löwdin's projections in the DFT code, Ir1's d orbitals hold 8.09 electrons, and dxy + dx²−y² − (dxz + dyz)/2 − dz² is −0.01, with z along the axis of Vzz; Ir2's d orbitals hold 8.18 electrons, and dxy + dx²−y² − (dxz + dyz)/2 − dz² is 0.00, with z along the axis of Vzz. These counts move charge from anions to cations, so they compare only between sites with like neighbours, and to about 0.03 electron. A positive imbalance makes Vzz more positive, but uneven p orbitals, which aren't counted, often outweigh it.", "The gradient at Ir1 and Ir2 is less sure than the known error says.", "At Zr, Fe, Si1, Si2 and Si3, a coarser mesh of k-points may change the gradient by up to a quarter, or by 0.04 × 10²¹ V/m² where it is small.", "The gradients are those of the magnetic state, whose order, uneven filling of the orbitals or slight distortion can give a site a gradient or an asymmetry that the structure's symmetry forbids. Where it makes a site's atoms differ, the largest is given. Vzz runs from +4.77 to +5.05 at Zr. An NQR line leaves out the hyperfine field of that order, which would split it.", "Where the asymmetry is near 1, Vzz's sign and axis say little.", "The remaining notes are on the crystal's structure and ground state.", "In its magnetic order, a distortion shifts atoms by up to 0.01 Å, which is averaged out in the structure that is given."]}, "run_times": {"this_property": ["r²SCAN single point with electric field gradients (20 atoms, 650 k-points, spin-polarised): 3.4 min on 16 vCPUs (Intel Xeon).", "r²SCAN single point with electric field gradients on a coarser k-mesh as a check (20 atoms, 280 k-points, spin-polarised): 3.6 min on 16 vCPUs (Intel Xeon).", "r²SCAN single point (20 atoms, 280 k-points, spin-polarised): 3.1 min on 16 vCPUs (Intel Xeon).", "Together these used 2.7 vCPU-hours."]}}